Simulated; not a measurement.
{"series": "The ions of Hf(NMe2)X, in the gas", "what_changes": "the ligand X", "about": "These values are gathered from the members' own records, and the series may have further members that aren't given here. A pair of members is compared in the methods that have both. The methods disagree on it if two put it in opposite orders, each by more than any stated margin, and it's otherwise too close to tell if one is within that margin. Signs are counted likewise. A percentage is null where the mean size is within the margin. Agreement between methods doesn't show that they're right.", "quantities": [{"quantity": "the vertical ionisation energy, in eV", "methods_and_checks": ["Single points in PySCF, in a triple-zeta basis with diffuse functions (quadruple zeta for CCSD(T)), on ωB97X-D3(BJ) structures, with a shared spin–orbit shift and, unless the value is vertical, zero-point energy. A member may never have been made. The check that follows covers only the members that are marked as within it. On 24 measured vertical ionisation energies of transition metals' compounds (d⁰ and d¹⁰ halides and oxides, metallocenes and two carbonyls), ωB97M-V is off by a mean of 0.22 eV (2.3%), which passes the limit of 5% that was set beforehand, as do its trends."], "members": [{"member": "HfCp(NMe2) (X = Cp)", "note": "In ωB97M-V, HfCp(NMe2) is a mixture of spins (⟨S²⟩ is 0.33, against 0.00 for a pure singlet), and no energy is corrected for that.", "ωB97M-V": 6.13, "PBE0-D3(BJ)": 6.03, "r²SCAN-D4": 6.13, "B2GP-PLYP-D3(BJ)": 5.96, "CCSD(T)": 6.08}, {"member": "Hf(MeCp)(NMe2) (X = MeCp, methylcyclopentadienyl)", "note": "The methods disagree on the spin of Hf(MeCp)(NMe2): the triplet is lower in r²SCAN-D4, by up to 0.02 eV. The relaxed Hf(MeCp)(NMe2) is taken as the singlet in every method. In ωB97M-V, Hf(MeCp)(NMe2) is a mixture of spins (⟨S²⟩ is 0.32, against 0.00 for a pure singlet), and no energy is corrected for that.", "ωB97M-V": 6.04, "PBE0-D3(BJ)": 5.94, "r²SCAN-D4": 6.05, "B2GP-PLYP-D3(BJ)": 5.87}, {"member": "Hf(EtCp)(NMe2) (X = EtCp, ethylcyclopentadienyl)", "note": "In ωB97M-V, Hf(EtCp)(NMe2) is a mixture of spins (⟨S²⟩ is 0.30, against 0.00 for a pure singlet), and no energy is corrected for that.", "ωB97M-V": 5.99, "PBE0-D3(BJ)": 5.88, "r²SCAN-D4": 5.99, "B2GP-PLYP-D3(BJ)": 5.81}, {"member": "HfH(NMe2) (X = H)", "ωB97M-V": 6.57, "PBE0-D3(BJ)": 6.42, "r²SCAN-D4": 6.46, "B2GP-PLYP-D3(BJ)": 6.43, "CCSD(T)": 6.65}, {"member": "HfMe(NMe2) (X = Me)", "ωB97M-V": 6.39, "PBE0-D3(BJ)": 6.14, "r²SCAN-D4": 6.17, "B2GP-PLYP-D3(BJ)": 6.25, "CCSD(T)": 6.47}, {"member": "HfEt(NMe2) (X = Et)", "ωB97M-V": 6.31, "PBE0-D3(BJ)": 6.05, "r²SCAN-D4": 6.06, "B2GP-PLYP-D3(BJ)": 6.16, "CCSD(T)": 6.39}, {"member": "HfF(NMe2) (X = F)", "ωB97M-V": 6.82, "PBE0-D3(BJ)": 6.57, "r²SCAN-D4": 6.39, "B2GP-PLYP-D3(BJ)": 6.66, "CCSD(T)": 6.87}, {"member": "HfCl(NMe2) (X = Cl)", "ωB97M-V": 6.94, "PBE0-D3(BJ)": 6.66, "r²SCAN-D4": 6.73, "B2GP-PLYP-D3(BJ)": 6.76, "CCSD(T)": 6.97}, {"member": "HfBr(NMe2) (X = Br)", "ωB97M-V": 6.91, "PBE0-D3(BJ)": 6.69, "r²SCAN-D4": 6.71, "B2GP-PLYP-D3(BJ)": 6.72, "CCSD(T)": 6.93}, {"member": "HfI(NMe2) (X = I)", "ωB97M-V": 6.82, "PBE0-D3(BJ)": 6.6, "r²SCAN-D4": 6.62, "B2GP-PLYP-D3(BJ)": 6.61, "CCSD(T)": 6.81}, {"member": "Hf(NH2)(NMe2) (X = NH2, amido)", "ωB97M-V": 6.33, "PBE0-D3(BJ)": 6.08, "r²SCAN-D4": 5.93, "B2GP-PLYP-D3(BJ)": 6.17, "CCSD(T)": 6.38}, {"member": "Hf(NMe2)2 (X = NMe2, dimethylamido)", "ωB97M-V": 6.07, "PBE0-D3(BJ)": 5.8, "r²SCAN-D4": 5.65, "B2GP-PLYP-D3(BJ)": 5.89, "CCSD(T)": 6.1}, {"member": "Hf(NMe2)(OH) (X = OH, hydroxo)", "ωB97M-V": 6.49, "PBE0-D3(BJ)": 6.24, "r²SCAN-D4": 6.07, "B2GP-PLYP-D3(BJ)": 6.33, "CCSD(T)": 6.52}, {"member": "Hf(NMe2)(OMe) (X = OMe, methoxo)", "ωB97M-V": 6.36, "PBE0-D3(BJ)": 6.1, "r²SCAN-D4": 5.93, "B2GP-PLYP-D3(BJ)": 6.18, "CCSD(T)": 6.38}, {"member": "Hf(NMe2)(OEt) (X = OEt, ethoxo)", "ωB97M-V": 6.29, "PBE0-D3(BJ)": 6.02, "r²SCAN-D4": 5.85, "B2GP-PLYP-D3(BJ)": 6.11, "CCSD(T)": 6.32}], "agreement": {"margin": 0.05, "all methods": {"on_each_member's_sign": {"agree": 15, "disagree": 0}, "on_each_pair's_order": {"agree": 76, "disagree": 15, "too_close_to_tell": 14}}, "PBE0-D3(BJ) against ωB97M-V": {"on_each_member's_sign": {"agree": 15, "disagree": 0}, "on_each_pair's_order": {"agree": 91, "disagree": 1, "too_close_to_tell": 13}, "mean_difference": -0.216, "mean_absolute_difference_as_percent_of_the_mean_size": 3.4, "mean_absolute_difference_in_changes_between_members_as_percent_of_their_mean_size": 18.8}, "r²SCAN-D4 against ωB97M-V": {"on_each_member's_sign": {"agree": 15, "disagree": 0}, "on_each_pair's_order": {"agree": 77, "disagree": 14, "too_close_to_tell": 14}, "mean_difference": -0.248, "mean_absolute_difference_as_percent_of_the_mean_size": 3.9, "mean_absolute_difference_in_changes_between_members_as_percent_of_their_mean_size": 52.0}, "B2GP-PLYP-D3(BJ) against ωB97M-V": {"on_each_member's_sign": {"agree": 15, "disagree": 0}, "on_each_pair's_order": {"agree": 95, "disagree": 0, "too_close_to_tell": 10}, "mean_difference": -0.17, "mean_absolute_difference_as_percent_of_the_mean_size": 2.6, "mean_absolute_difference_in_changes_between_members_as_percent_of_their_mean_size": 5.8}, "CCSD(T) against ωB97M-V": {"on_each_member's_sign": {"agree": 13, "disagree": 0}, "on_each_pair's_order": {"agree": 68, "disagree": 0, "too_close_to_tell": 10}, "mean_difference": 0.0338, "mean_absolute_difference_as_percent_of_the_mean_size": 0.7, "mean_absolute_difference_in_changes_between_members_as_percent_of_their_mean_size": 12.0}}}, {"quantity": "the adiabatic ionisation energy, in eV", "methods_and_checks": ["Single points in PySCF, in a triple-zeta basis with diffuse functions (quadruple zeta for CCSD(T)), on ωB97X-D3(BJ) structures, with a shared spin–orbit shift and, unless the value is vertical, zero-point energy. A member may never have been made. Each ion has the lowest form that any start reached. Other isomers weren't searched for, and may lie lower. The check that follows covers only the members that are marked as within it. On 23 measured adiabatic ionisation energies of transition metals' compounds (small oxides, carbonyls, Cp compounds and three monofluorides), ωB97M-V is off by a mean of 0.22 eV (2.9%), which passes the limit of 5% that was set beforehand, as do its trends."], "members": [{"member": "HfCp(NMe2) (X = Cp)", "note": "HfCp(NMe2)⁺ has 1 new Hf–C contact at a bonding distance (2.59 Å) and 1 new Hf–H contact at a bonding distance (2.31 Å). So this value isn't comparable with an intact ion's. In ωB97M-V, HfCp(NMe2) is a mixture of spins (⟨S²⟩ is 0.33, against 0.00 for a pure singlet), and no energy is corrected for that.", "ωB97M-V": 5.54, "PBE0-D3(BJ)": 5.34, "r²SCAN-D4": 5.33, "B2GP-PLYP-D3(BJ)": 5.36, "CCSD(T)": 5.51}, {"member": "Hf(MeCp)(NMe2) (X = MeCp, methylcyclopentadienyl)", "note": "Hf(MeCp)(NMe2)⁺ has 1 new Hf–C contact at a bonding distance (2.58 Å) and 1 new Hf–H contact at a bonding distance (2.30 Å). So this value isn't comparable with an intact ion's. The methods disagree on the spin of Hf(MeCp)(NMe2): the triplet is lower in r²SCAN-D4, by up to 0.02 eV. The relaxed Hf(MeCp)(NMe2) is taken as the singlet in every method. In ωB97M-V, Hf(MeCp)(NMe2) is a mixture of spins (⟨S²⟩ is 0.32, against 0.00 for a pure singlet), and no energy is corrected for that.", "ωB97M-V": 5.46, "PBE0-D3(BJ)": 5.26, "r²SCAN-D4": 5.25, "B2GP-PLYP-D3(BJ)": 5.28}, {"member": "Hf(EtCp)(NMe2) (X = EtCp, ethylcyclopentadienyl)", "note": "Hf(EtCp)(NMe2)⁺ has 2 new Hf–C contacts at a bonding distance (2.61, 2.67 Å) and 1 new Hf–H contact at a bonding distance (2.32 Å). So this value isn't comparable with an intact ion's. In ωB97M-V, Hf(EtCp)(NMe2) is a mixture of spins (⟨S²⟩ is 0.30, against 0.00 for a pure singlet), and no energy is corrected for that.", "ωB97M-V": 5.19, "PBE0-D3(BJ)": 5.0, "r²SCAN-D4": 4.92, "B2GP-PLYP-D3(BJ)": 5.02}, {"member": "HfH(NMe2) (X = H)", "ωB97M-V": 6.34, "PBE0-D3(BJ)": 6.17, "r²SCAN-D4": 6.15, "B2GP-PLYP-D3(BJ)": 6.21, "CCSD(T)": 6.46}, {"member": "HfMe(NMe2) (X = Me)", "ωB97M-V": 6.19, "PBE0-D3(BJ)": 5.92, "r²SCAN-D4": 5.9, "B2GP-PLYP-D3(BJ)": 6.05, "CCSD(T)": 6.3}, {"member": "HfEt(NMe2) (X = Et)", "note": "HfEt(NMe2)⁺ has 1 new Hf–C contact at a bonding distance (2.55 Å) and 1 new Hf–H contact at a bonding distance (2.27 Å). So this value isn't comparable with an intact ion's. ", "ωB97M-V": 5.92, "PBE0-D3(BJ)": 5.67, "r²SCAN-D4": 5.59, "B2GP-PLYP-D3(BJ)": 5.84, "CCSD(T)": 6.05}, {"member": "HfF(NMe2) (X = F)", "ωB97M-V": 6.59, "PBE0-D3(BJ)": 6.33, "r²SCAN-D4": 6.09, "B2GP-PLYP-D3(BJ)": 6.45, "CCSD(T)": 6.67}, {"member": "HfCl(NMe2) (X = Cl)", "ωB97M-V": 6.64, "PBE0-D3(BJ)": 6.35, "r²SCAN-D4": 6.34, "B2GP-PLYP-D3(BJ)": 6.48, "CCSD(T)": 6.71}, {"member": "HfBr(NMe2) (X = Br)", "ωB97M-V": 6.62, "PBE0-D3(BJ)": 6.38, "r²SCAN-D4": 6.32, "B2GP-PLYP-D3(BJ)": 6.44, "CCSD(T)": 6.68}, {"member": "HfI(NMe2) (X = I)", "ωB97M-V": 6.57, "PBE0-D3(BJ)": 6.33, "r²SCAN-D4": 6.28, "B2GP-PLYP-D3(BJ)": 6.36, "CCSD(T)": 6.6}, {"member": "Hf(NH2)(NMe2) (X = NH2, amido)", "ωB97M-V": 6.12, "PBE0-D3(BJ)": 5.86, "r²SCAN-D4": 5.66, "B2GP-PLYP-D3(BJ)": 5.98, "CCSD(T)": 6.21}, {"member": "Hf(NMe2)2 (X = NMe2, dimethylamido)", "ωB97M-V": 5.87, "PBE0-D3(BJ)": 5.61, "r²SCAN-D4": 5.44, "B2GP-PLYP-D3(BJ)": 5.72, "CCSD(T)": 5.95}, {"member": "Hf(NMe2)(OH) (X = OH, hydroxo)", "ωB97M-V": 6.17, "PBE0-D3(BJ)": 5.9, "r²SCAN-D4": 5.66, "B2GP-PLYP-D3(BJ)": 6.02, "CCSD(T)": 6.24}, {"member": "Hf(NMe2)(OMe) (X = OMe, methoxo)", "ωB97M-V": 6.02, "PBE0-D3(BJ)": 5.74, "r²SCAN-D4": 5.49, "B2GP-PLYP-D3(BJ)": 5.85, "CCSD(T)": 6.07}, {"member": "Hf(NMe2)(OEt) (X = OEt, ethoxo)", "ωB97M-V": 5.97, "PBE0-D3(BJ)": 5.69, "r²SCAN-D4": 5.46, "B2GP-PLYP-D3(BJ)": 5.8, "CCSD(T)": 6.02}], "agreement": {"margin": 0.05, "all methods": {"on_each_member's_sign": {"agree": 15, "disagree": 0}, "on_each_pair's_order": {"agree": 90, "disagree": 3, "too_close_to_tell": 12}}, "PBE0-D3(BJ) against ωB97M-V": {"on_each_member's_sign": {"agree": 15, "disagree": 0}, "on_each_pair's_order": {"agree": 94, "disagree": 0, "too_close_to_tell": 11}, "mean_difference": -0.244, "mean_absolute_difference_as_percent_of_the_mean_size": 4.0, "mean_absolute_difference_in_changes_between_members_as_percent_of_their_mean_size": 8.1}, "r²SCAN-D4 against ωB97M-V": {"on_each_member's_sign": {"agree": 15, "disagree": 0}, "on_each_pair's_order": {"agree": 91, "disagree": 2, "too_close_to_tell": 12}, "mean_difference": -0.355, "mean_absolute_difference_as_percent_of_the_mean_size": 5.8, "mean_absolute_difference_in_changes_between_members_as_percent_of_their_mean_size": 27.5}, "B2GP-PLYP-D3(BJ) against ωB97M-V": {"on_each_member's_sign": {"agree": 15, "disagree": 0}, "on_each_pair's_order": {"agree": 94, "disagree": 0, "too_close_to_tell": 11}, "mean_difference": -0.157, "mean_absolute_difference_as_percent_of_the_mean_size": 2.6, "mean_absolute_difference_in_changes_between_members_as_percent_of_their_mean_size": 6.4}, "CCSD(T) against ωB97M-V": {"on_each_member's_sign": {"agree": 13, "disagree": 0}, "on_each_pair's_order": {"agree": 67, "disagree": 0, "too_close_to_tell": 11}, "mean_absolute_difference_as_percent_of_the_mean_size": 1.2, "mean_absolute_difference_in_changes_between_members_as_percent_of_their_mean_size": 11.7}}}, {"quantity": "the adiabatic electron affinity, in eV"}, {"quantity": "the peak of the total cross section for ionisation by electrons, in Å²", "methods_and_checks": ["The binary-encounter-Bethe (BEB) model, on PySCF's Hartree–Fock orbitals with its threshold moved to DFT's ionisation energy, or on G₀W₀'s levels from ωB97X-D3(BJ). Both have core potentials beyond Ne. On 1 measured peak cross section of a transition metal's compound, BEB on Hartree–Fock's levels is off by 0.30 Å² (2.0%), but that is too few to judge."], "members": [{"member": "HfCp(NMe2) (X = Cp)", "note": "In ωB97M-V, HfCp(NMe2) is a mixture of spins (⟨S²⟩ is 0.33, against 0.00 for a pure singlet), and no energy is corrected for that.", "BEB on Hartree–Fock's levels": 24.5, "BEB on G₀W₀'s levels": 27.6}, {"member": "Hf(MeCp)(NMe2) (X = MeCp, methylcyclopentadienyl)", "note": "The methods disagree on the spin of Hf(MeCp)(NMe2): the triplet is lower in r²SCAN-D4, by up to 0.02 eV. The relaxed Hf(MeCp)(NMe2) is taken as the singlet in every method. In ωB97M-V, Hf(MeCp)(NMe2) is a mixture of spins (⟨S²⟩ is 0.32, against 0.00 for a pure singlet), and no energy is corrected for that.", "BEB on Hartree–Fock's levels": 27.1, "BEB on G₀W₀'s levels": 30.7}, {"member": "Hf(EtCp)(NMe2) (X = EtCp, ethylcyclopentadienyl)", "note": "In ωB97M-V, Hf(EtCp)(NMe2) is a mixture of spins (⟨S²⟩ is 0.30, against 0.00 for a pure singlet), and no energy is corrected for that.", "BEB on Hartree–Fock's levels": 29.6, "BEB on G₀W₀'s levels": 33.6}, {"member": "HfH(NMe2) (X = H)", "BEB on Hartree–Fock's levels": 13.8, "BEB on G₀W₀'s levels": 15.4}, {"member": "HfMe(NMe2) (X = Me)", "BEB on Hartree–Fock's levels": 16.5, "BEB on G₀W₀'s levels": 18.6}, {"member": "HfEt(NMe2) (X = Et)", "BEB on Hartree–Fock's levels": 19.2, "BEB on G₀W₀'s levels": 21.6}, {"member": "HfF(NMe2) (X = F)", "BEB on Hartree–Fock's levels": 13.2, "BEB on G₀W₀'s levels": 15.1}, {"member": "HfCl(NMe2) (X = Cl)", "BEB on Hartree–Fock's levels": 15.8, "BEB on G₀W₀'s levels": 17.8}, {"member": "HfBr(NMe2) (X = Br)", "BEB on Hartree–Fock's levels": 16.7, "BEB on G₀W₀'s levels": 18.7}, {"member": "HfI(NMe2) (X = I)", "BEB on Hartree–Fock's levels": 17.9, "BEB on G₀W₀'s levels": 20.1}, {"member": "Hf(NH2)(NMe2) (X = NH2, amido)", "BEB on Hartree–Fock's levels": 15.9, "BEB on G₀W₀'s levels": 18.0}, {"member": "Hf(NMe2)2 (X = NMe2, dimethylamido)", "BEB on Hartree–Fock's levels": 21.1, "BEB on G₀W₀'s levels": 24.0}, {"member": "Hf(NMe2)(OH) (X = OH, hydroxo)", "BEB on Hartree–Fock's levels": 14.7, "BEB on G₀W₀'s levels": 16.7}, {"member": "Hf(NMe2)(OMe) (X = OMe, methoxo)", "BEB on Hartree–Fock's levels": 17.3, "BEB on G₀W₀'s levels": 19.7}, {"member": "Hf(NMe2)(OEt) (X = OEt, ethoxo)", "BEB on Hartree–Fock's levels": 19.8, "BEB on G₀W₀'s levels": 22.5}], "agreement": {"BEB on G₀W₀'s levels against BEB on Hartree–Fock's levels": {"on_each_member's_sign": {"agree": 15, "disagree": 0}, "on_each_pair's_order": {"agree": 105, "disagree": 0}, "mean_difference": 2.47, "mean_absolute_difference_as_percent_of_the_mean_size": 13.1, "mean_absolute_difference_in_changes_between_members_as_percent_of_their_mean_size": 13.8}}}, {"quantity": "the mean static electronic polarisability, in Å³", "methods_and_checks": ["ωB97M-V without its VV10 term, in PySCF, with all electrons in x2c-TZVPPall and diffuse functions. The polarisability is the electronic part alone, from the dipole in small static fields. The check that follows covers only the members that are marked as within it. On 16 measured polarisabilities (of hydrides, halides, three metallocenes and OsO4), ωB97M-V is off by a mean of 0.31 Å³ (3.6%), which passes the limit of 6% that was set beforehand, as do its trends."], "members": [{"member": "HfCp(NMe2) (X = Cp)", "note": "In ωB97M-V, HfCp(NMe2) is a mixture of spins (⟨S²⟩ is 0.33, against 0.00 for a pure singlet), and no energy is corrected for that.", "ωB97M-V": 22.1}, {"member": "Hf(MeCp)(NMe2) (X = MeCp, methylcyclopentadienyl)", "note": "The methods disagree on the spin of Hf(MeCp)(NMe2): the triplet is lower in r²SCAN-D4, by up to 0.02 eV. The relaxed Hf(MeCp)(NMe2) is taken as the singlet in every method. In ωB97M-V, Hf(MeCp)(NMe2) is a mixture of spins (⟨S²⟩ is 0.32, against 0.00 for a pure singlet), and no energy is corrected for that.", "ωB97M-V": 24.0}, {"member": "Hf(EtCp)(NMe2) (X = EtCp, ethylcyclopentadienyl)", "note": "In ωB97M-V, Hf(EtCp)(NMe2) is a mixture of spins (⟨S²⟩ is 0.30, against 0.00 for a pure singlet), and no energy is corrected for that.", "ωB97M-V": 25.8}, {"member": "HfH(NMe2) (X = H)", "ωB97M-V": 16.7}, {"member": "HfMe(NMe2) (X = Me)", "ωB97M-V": 19.0}, {"member": "HfEt(NMe2) (X = Et)", "ωB97M-V": 21.0}, {"member": "HfF(NMe2) (X = F)", "ωB97M-V": 16.1}, {"member": "HfCl(NMe2) (X = Cl)", "ωB97M-V": 17.5}, {"member": "HfBr(NMe2) (X = Br)", "ωB97M-V": 18.5}, {"member": "HfI(NMe2) (X = I)", "ωB97M-V": 20.4}, {"member": "Hf(NH2)(NMe2) (X = NH2, amido)", "ωB97M-V": 18.5}, {"member": "Hf(NMe2)2 (X = NMe2, dimethylamido)", "ωB97M-V": 22.2}, {"member": "Hf(NMe2)(OH) (X = OH, hydroxo)", "ωB97M-V": 17.0}, {"member": "Hf(NMe2)(OMe) (X = OMe, methoxo)", "ωB97M-V": 19.4}, {"member": "Hf(NMe2)(OEt) (X = OEt, ethoxo)", "ωB97M-V": 21.2}]}]}